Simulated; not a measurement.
{"formula": "K2Cr2TiTe6", "space_group": "C2/m", "property": "plasma frequency and Fermi velocity", "method": {"name": "r²SCAN+rVV10", "program": "The DFT code and BoltzTraP2 26.3.1", "known_error": "In our tests on 28 metals, its plasma frequencies missed the measured ones by 13% in the median and were mostly too high, most of all in the magnets Fe and FeSn, at 1.7 and 2.6 times the measured."}, "notes": ["BoltzTraP2 interpolated the bands from 475 irreducible k-points. The sums over the Fermi surface are at 300 K, without spin–orbit coupling. The plasma frequency is Drude's, unscreened. All electrons are taken to have one mean free path λ, which isn't calculated. Correlations that make electrons heavier are left out.", "These are the figures of the magnetic order that is given, and can change much with that order.", "The remaining notes are on the crystal's structure and ground state.", "r²SCAN+rVV10 can give a metal moments that are too large, or that the real one lacks, and can choose the wrong order."], "caution": "Some of these results are doubtful; see the notes after them.", "values": {"plasma_frequency_eV": 0.39, "rms_fermi_velocity_1e5_m_per_s": 1.81, "resistivity_times_mean_free_path_1e-16_ohm_m2": 751, "lowest_plasma_frequency_eV": 0.05, "highest_plasma_frequency_eV": 0.49, "resistivity_times_mean_free_path_along_best_axis_1e-16_ohm_m2": 497, "resistivity_times_mean_free_path_along_worst_axis_1e-16_ohm_m2": null, "spin_polarisation_of_current_percent": 97}, "structure": {"cell": {"a": 6.908, "b": 11.961, "c": 8.552, "beta": 105.36}, "sites": [["K", "4g", 0, 0.1648, 0], ["Cr", "4h", 0, 0.332, 0.5], ["Ti", "2c", 0, 0, 0.5], ["Te", "4i", 0.2782, 0, 0.3132], ["Te", "8j", 0.2315, 0.1669, 0.687]], "relaxed_in": "r²SCAN+rVV10", "starting_structure": "a calculated one from the Alexandria database"}, "ground_state": {"method": "r²SCAN+rVV10", "program": "dft", "energy_above_hull_meV_per_atom": 17, "magnetic_order": "ferromagnetic", "kind_of_order_is_decided_in_this_method": false}, "notes_on_the_results": {"notes": ["The plasma frequency is 0.49 eV along b, 0.47 along a and 0.05 normal to the ab plane, with a root mean square of 0.39.", "The resistivity times λ is 497 × 10⁻¹⁶ Ω m² along b, 514 along a and 27000 normal to the ab plane, with a harmonic mean of 751. A product of over 999 isn't given as a value, since it is only rough, and the k-mesh's noise can make it far too low.", "The mean plasma frequency is 0.39 eV for the majority spin and 0.04 eV for the minority spin, which add in squares. In these sums the two spins have 0.06 and 0.00 states per eV and atom. With one relaxation time, the current's spin polarisation is 97%, in favour of the majority spin.", "A plasma frequency under 0.2 eV may be mostly the k-mesh's noise.", "In this method it has few carriers, whose number rests on a slight overlap of the bands, so these figures are only rough.", "The remaining notes are on the crystal's structure and ground state.", "The magnetic order is undecided, since the lowest states are too close to rank with confidence.", "The ground state's bands, in r²SCAN+rVV10, touch or overlap only slightly, and that functional can close a real gap."]}, "run_times": {"this_property": ["r²SCAN+rVV10 single point with band energies, 5 runs (11 atoms, 294 k-points, spin-polarised): from 35 s (bands at 72 k-points) to 2.3 min (bands at 475 k-points) on 16 vCPUs, summing to 8.0 min.", "BoltzTraP2, band interpolation and Boltzmann transport, 3 runs (11 atoms, 10 bands): from 4 s (72 irreducible k-points) to 4 s (475 irreducible k-points) on 4 vCPUs (Intel Xeon), summing to 12 s.", "Together these used 2.1 vCPU-hours."]}}